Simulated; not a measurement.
{"material": "P6₃/mmc Hf(10-11) on Ibam V₆Si₅(010)", "family": "joints between two conductors", "design": {"substrate": "V6Si5", "film": "Hf", "fit": 1}, "method": "One abrupt interface between two stoichiometric slabs in vacuum, at 0 K, with the film strained to the substrate. Indices are on the axes of each space group's standard setting. Each crystal was relaxed beforehand in r²SCAN+rVV10 in VASP. The learned potential PET-MAD ranked its faces and endings, and with D3 chose the arrangement, and but for magnetic metals and some other magnets set the film's thinning and inner displacements and each slab's far face, which DFT holds as they are. r²SCAN+rVV10 in our DFT code (PAW, 480 eV, dipole correction) relaxed up to 6 Å on each side of the interface, and the same atoms of each slab alone, for up to three pairs of endings. The values are those of the pair with the highest work of separation less the cost of its two cuts, which is the potential's less what the bare slabs gain in DFT.", "check_against_measurements": {"summary": "The works were compared with published values for 30 pairs. The 6 pairs of solid elements, whose values rest on estimated surface energies, were 0.27 J/m² off (root mean square), but the 24 of a metal on a carbide, nitride or boride, mostly measured as liquid drops and then raised by 28% (the median by which the solid metals' calculated surface energies exceed their liquids' measured surface tensions), were 1.3 J/m² too high on average, and their differences hardly beat predicting none (1.15 against 1.26 J/m²). The work functions of 41 faces, nearly all of elements, were 0.31 eV off, and 0.11 eV too low on average. Works between other compounds, and the distance, are unchecked. About a fifth of the library was added after this comparison: most of its magnets, ordered alloys and semimetals, every crystal of over 24 atoms, and those with Pr, Nd or a noble gas.", "properties": {"work of separation": {"bar": "missed, with an error in a change of 1.18 J/m², against a bar of 0.45 and 1.44 for predicting no change", "least_change_taken_as_resolved": "1.45 J/m²"}, "contact potential": {"bar": "missed, with an error in a change of 0.41 eV, against a bar of 0.30 and 0.82 for predicting no change", "least_change_taken_as_resolved": "0.45 eV"}}}, "warnings": ["Nothing tests how far the two crystals would react in time, or whether this interface could be grown. Other faces, endings or oxygen contents can give very different values."], "substrate": {"formula": "V6Si5", "space_group": "Ibam", "lattice_lengths_A": [7.438, 15.801, 4.793], "face": "(010)", "cells_in_the_ending": 1, "outer_planes_before_relaxing": "Si, V₂Si₂ at 1.0 Å, V₂ at 2.3 Å, V₂ at 3.0 Å (the cut goes through a plane of Si₂, and leaves it partly filled, with Si)", "on_the_relaxed_bare_face": "each element's outermost atom lies at a depth of 0.0 Å for Si and 0.7 Å for V", "bare_work_function_eV": 4.82}, "film": {"formula": "Hf", "space_group": "P6_3/mmc", "lattice_lengths_A": [3.183, 3.183, 5.022], "face": "(10-11)", "cells_in_the_ending": 1, "outer_planes_before_relaxing": "Hf, Hf at 0.4 Å, Hf at 2.4 Å, Hf at 2.8 Å", "note": "The lattice lengths are the unstrained crystal's, and the bare levels the strained film's.", "bare_work_function_eV": 4.18}, "fit": "4 cells of Hf(10-11) on 2 of V₆Si₅(010), with [01-1-1] along [100], in 71.3 Å² and 128 atoms; the film is strained by +2.6% and −4.7% in the plane and +0.7% along its normal", "values": {"work_of_separation_J_per_m2": 4.48, "shortest_distance_across_A": 2.61, "contact_potential_eV": -0.63}, "standard_errors": {}, "definitions": {"work_of_separation_J_per_m2": "The energy to part the interface into two relaxed slabs, with the film still strained.", "shortest_distance_across_A": "The shortest distance between an atom of the substrate and one of the film.", "contact_potential_eV": "The film's work function less the substrate's, on the bare faces that join."}, "search": ["the learned potential PET-MAD, with D3's dispersion, relaxed 32 placings of 3 pairs of endings, and has a work of separation of 4.84 J/m² for this one", "V₆Si₅ ends, before relaxing and in one cell of its face, in Si, V₂Si₂ at 1.0 Å, V₂ at 2.3 Å, V₂ at 3.0 Å (the cut goes through a plane of Si₂, and leaves it partly filled, with Si)", "Hf ends, before relaxing and in one cell of its face, in Hf, Hf at 0.4 Å, Hf at 2.4 Å, Hf at 2.8 Å"], "other_endings": ["in the same DFT with V₆Si₅ ending in V₂Si₂, V₂ at 1.3 Å, V₂ at 2.0 Å, Si₂ at 2.4 Å, which ranks 0.33 J/m² behind: contact potential −0.11 eV and work of separation 4.18 J/m², with a bare work function of 4.30 eV for V₆Si₅ and Hf–V nearest across (its joined cell's furthest atom, of Hf, moved 0.63 Å)", "in the same DFT with V₆Si₅ ending in Si₂, V₂Si₂ at 1.0 Å, V₂ at 2.3 Å, V₂ at 3.0 Å, which ranks 0.55 J/m² behind: contact potential −0.65 eV and work of separation 4.00 J/m², with a bare work function of 4.84 eV for V₆Si₅ and Hf–Si nearest across (its joined cell's furthest atom, of Si, moved 0.48 Å)"], "bonding": "shortest distance across 2.61 Å (Hf–Si, the film's atom first); contacts within 1.17 times their covalent radii and 0.7 Å of both atoms' shortest: Hf–Si 26.6 per nm² at 2.61–3.30 Å, Hf–V 15.4 per nm² at 2.74–3.34 Å", "structure": {"cell_A": [[0.0, 7.438, 0.0], [-9.586, 0.0, 0.0], [0.0, 0.0, 40.32]], "symbols": "Si Si Si V V V V V V Si Si Si Si V V V V V V Si Si Si Si Si Si V V V V V V Si Si Si Si V V V V V V Si Si Si Si Si Si V V V V V V Si Si Si Si V V V V V V Si Si Si Si Si Si V V V V V V Si Si Si Si V V V V V V Si Si Si Hf Hf Hf Hf Hf Hf Hf Hf Hf Hf Hf Hf Hf Hf Hf Hf Hf Hf Hf Hf Hf Hf Hf Hf Hf Hf Hf Hf Hf Hf Hf Hf Hf Hf Hf Hf Hf Hf Hf Hf", "substrate_atoms": 88, "positions_from_the_learned_potential_A": [[-3.59, 7.42, 6.86], [-4.58, 2.88, 7.31], [-2.61, 4.57, 7.31], [-4.99, 5.52, 7.51], [-2.21, 1.92, 7.51], [-2.35, 6.54, 8.89], [-4.83, 0.89, 8.88], [-3.59, 3.72, 9.43], [-1.2, 3.72, 9.3], [-2.4, 1.53, 9.86], [-4.79, 5.91, 9.86], [-4.81, 2.25, 11.0], [-2.38, 5.19, 11.0], [-3.6, 0.0, 11.38], [-1.2, 0.0, 11.39], [-4.79, 4.57, 12.11], [-2.4, 2.87, 12.11], [-2.4, 5.6, 13.34], [-0.0, 1.84, 13.34], [-2.4, 0.67, 13.37], [-4.79, 6.77, 13.37], [-1.2, 3.72, 14.37], [-3.59, 3.72, 14.37], [-2.4, 6.77, 15.38], [0.0, 0.67, 15.38], [-2.4, 1.84, 15.41], [-4.79, 5.6, 15.41], [-4.79, 2.88, 16.59], [-2.4, 4.57, 16.6], [-1.2, 0.0, 17.35], [-3.6, 7.44, 17.36], [-4.8, 5.19, 17.76], [-2.41, 2.26, 17.75], [-2.38, 5.9, 18.84], [-0.01, 1.54, 18.82], [-1.2, 3.72, 19.39], [-3.6, 3.74, 19.44], [-2.48, 0.88, 19.85], [-4.73, 6.59, 19.86], [-9.56, 2.03, 21.12], [-2.43, 5.45, 21.16], [-4.87, 4.6, 21.55], [-2.31, 2.89, 21.45], [-1.22, 0.08, 21.78], [-8.38, 7.42, 6.86], [-9.38, 2.88, 7.31], [-7.4, 4.57, 7.31], [-0.2, 5.52, 7.51], [-7.0, 1.92, 7.51], [-7.14, 6.54, 8.89], [-0.04, 0.89, 8.88], [-8.39, 3.72, 9.43], [-5.99, 3.72, 9.3], [-7.2, 1.53, 9.86], [-9.58, 5.91, 9.86], [-0.02, 2.25, 11.0], [-7.17, 5.19, 11.0], [-8.39, 0.0, 11.38], [-5.99, 0.0, 11.39], [0.0, 4.57, 12.11], [-7.19, 2.87, 12.11], [-7.19, 5.6, 13.34], [-4.79, 1.84, 13.34], [-7.19, 0.67, 13.37], [0.0, 6.77, 13.37], [-5.99, 3.72, 14.37], [-8.39, 3.72, 14.37], [-7.19, 6.77, 15.38], [-4.79, 0.67, 15.38], [-7.19, 1.84, 15.41], [-9.59, 5.6, 15.41], [-9.58, 2.88, 16.59], [-7.19, 4.57, 16.6], [-5.99, 7.43, 17.36], [-8.38, 7.43, 17.36], [-9.58, 5.2, 17.76], [-7.18, 2.25, 17.76], [-7.17, 5.89, 18.87], [-4.81, 1.55, 18.83], [-5.99, 3.72, 19.45], [-8.38, 3.71, 19.43], [-7.23, 0.84, 19.85], [-9.52, 6.56, 19.9], [-4.7, 1.97, 21.14], [-7.28, 5.47, 21.22], [-0.07, 4.51, 21.46], [-7.15, 2.79, 21.49], [-5.94, 0.0, 21.87], [-7.52, 4.69, 33.46], [-9.47, 7.21, 33.2], [-9.56, 4.85, 31.2], [-1.88, 7.32, 30.82], [-9.21, 6.87, 28.69], [-8.72, 3.76, 28.37], [-1.72, 7.05, 26.23], [-8.4, 5.77, 25.99], [-8.5, 3.48, 23.76], [-0.81, 5.81, 23.69], [-0.33, 2.83, 33.46], [-2.28, 5.35, 33.2], [-2.37, 2.99, 31.2], [-4.28, 5.46, 30.82], [-2.02, 5.01, 28.69], [-1.53, 1.9, 28.37], [-4.09, 5.25, 26.24], [-1.17, 3.89, 26.0], [-1.39, 1.75, 23.82], [-3.27, 4.11, 23.67], [-2.73, 0.98, 33.46], [-4.67, 3.49, 33.2], [-4.77, 1.13, 31.2], [-6.67, 3.6, 30.82], [-4.41, 3.15, 28.69], [-3.92, 0.04, 28.37], [-6.45, 3.35, 26.25], [-3.57, 2.03, 25.97], [-3.62, 7.16, 23.15], [-5.62, 2.17, 23.68], [-5.12, 6.55, 33.46], [-7.07, 1.63, 33.2], [-7.17, 6.71, 31.2], [-9.07, 1.74, 30.82], [-6.81, 1.29, 28.69], [-6.32, 5.62, 28.37], [-8.82, 1.41, 26.09], [-5.94, 0.23, 26.01], [-6.21, 5.51, 23.84], [-8.28, 0.46, 23.0]], "relaxed_positions_A": [[-3.59, 7.42, 6.86], [-4.58, 2.88, 7.31], [-2.61, 4.57, 7.31], [-4.99, 5.52, 7.51], [-2.21, 1.92, 7.51], [-2.35, 6.54, 8.89], [-4.83, 0.89, 8.88], [-3.59, 3.72, 9.43], [-1.2, 3.72, 9.3], [-2.4, 1.53, 9.86], [-4.79, 5.91, 9.86], [-4.81, 2.25, 11.0], [-2.38, 5.19, 11.0], [-3.6, 0.0, 11.38], [-1.2, 0.0, 11.39], [-4.79, 4.57, 12.11], [-2.4, 2.87, 12.11], [-2.4, 5.6, 13.34], [0.0, 1.84, 13.34], [-2.4, 0.67, 13.37], [-4.79, 6.77, 13.37], [-1.2, 3.72, 14.37], [-3.59, 3.72, 14.37], [-2.4, 6.77, 15.38], [0.0, 0.67, 15.38], [-2.4, 1.84, 15.41], [-4.79, 5.6, 15.41], [-4.8, 2.87, 16.62], [-2.4, 4.57, 16.61], [-1.2, -0.0, 17.35], [-3.6, 7.44, 17.37], [-4.79, 5.18, 17.77], [-2.42, 2.26, 17.75], [-2.37, 5.91, 18.85], [-0.02, 1.52, 18.82], [-1.2, 3.72, 19.39], [-3.6, 3.74, 19.44], [-2.51, 0.88, 19.89], [-4.69, 6.57, 19.89], [-9.51, 2.0, 21.11], [-2.48, 5.47, 21.17], [-4.92, 4.59, 21.61], [-2.26, 2.88, 21.5], [-1.22, 0.07, 21.8], [-8.38, 7.42, 6.86], [-9.38, 2.88, 7.31], [-7.4, 4.57, 7.31], [-0.2, 5.52, 7.51], [-7.0, 1.92, 7.51], [-7.14, 6.54, 8.89], [-0.04, 0.89, 8.88], [-8.39, 3.72, 9.43], [-5.99, 3.72, 9.3], [-7.2, 1.53, 9.86], [-9.58, 5.91, 9.86], [-0.02, 2.25, 11.0], [-7.17, 5.19, 11.0], [-8.39, 0.0, 11.38], [-5.99, 0.0, 11.39], [0.0, 4.57, 12.11], [-7.19, 2.87, 12.11], [-7.19, 5.6, 13.34], [-4.79, 1.84, 13.34], [-7.19, 0.67, 13.37], [0.0, 6.77, 13.37], [-5.99, 3.72, 14.37], [-8.39, 3.72, 14.37], [-7.19, 6.77, 15.38], [-4.79, 0.67, 15.38], [-7.19, 1.84, 15.41], [-9.59, 5.6, 15.41], [-9.58, 2.87, 16.6], [-7.19, 4.57, 16.63], [-5.99, 7.43, 17.36], [-8.38, 7.43, 17.37], [-9.57, 5.19, 17.77], [-7.19, 2.25, 17.77], [-7.17, 5.9, 18.89], [-4.83, 1.54, 18.85], [-5.99, 3.72, 19.45], [-8.39, 3.71, 19.43], [-7.28, 0.84, 19.88], [-9.49, 6.56, 19.95], [-4.65, 1.94, 21.18], [-7.33, 5.49, 21.25], [-0.13, 4.5, 21.52], [-7.12, 2.78, 21.54], [-5.94, -0.0, 21.87], [-7.55, 4.76, 33.53], [-9.5, 7.28, 33.26], [-9.59, 4.92, 31.27], [-1.91, 7.39, 30.88], [-9.24, 6.94, 28.76], [-8.75, 3.83, 28.44], [-1.7, 7.07, 26.34], [-8.42, 5.82, 26.05], [-8.47, 3.49, 23.82], [-0.81, 5.83, 23.75], [-0.36, 2.9, 33.53], [-2.31, 5.42, 33.26], [-2.41, 3.06, 31.27], [-4.31, 5.53, 30.88], [-2.05, 5.08, 28.76], [-1.56, 1.97, 28.44], [-4.08, 5.27, 26.31], [-1.17, 3.93, 26.05], [-1.38, 1.75, 23.86], [-3.28, 4.08, 23.7], [-2.76, 1.04, 33.53], [-4.7, 3.56, 33.26], [-4.8, 1.2, 31.27], [-6.71, 3.67, 30.88], [-4.44, 3.22, 28.76], [-3.95, 0.11, 28.44], [-6.46, 3.38, 26.32], [-3.6, 2.07, 26.03], [-3.63, 7.17, 23.21], [-5.63, 2.18, 23.73], [-5.15, 6.62, 33.53], [-7.1, 1.7, 33.26], [-7.2, 6.78, 31.27], [-9.1, 1.81, 30.88], [-6.84, 1.36, 28.76], [-6.35, 5.69, 28.44], [-8.84, 1.46, 26.17], [-5.97, 0.29, 26.08], [-6.21, 5.54, 23.89], [-8.28, 0.45, 23.05]], "largest_force_eV_per_A": 0.029}, "run_times": ["structure search with the learned potential PET-MAD and D3 (128 atoms): 338 s on 16 vCPUs (AMD EPYC).", "r²SCAN+rVV10 relaxation of a slab in our DFT code, 7 runs (40 to 128 atoms): 47 to 1,844 s each on 16 vCPUs (AMD EPYC, Intel Xeon).", "r²SCAN+rVV10 single point of a slab in our DFT code, 7 runs (40 to 128 atoms): 76 to 589 s each on 16 vCPUs (AMD EPYC, Intel Xeon)."]}